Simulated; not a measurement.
{"formula": "BiAuSnTe3", "space_group": "P2_1/m", "property": "electric field gradients and quadrupole couplings", "method": {"name": "r²SCAN+rVV10", "program": "dft", "known_error": "These runs use's own PAW data, which differ from the ground state's."}, "notes": ["Spin–orbit coupling is left out, which can move the gradients at and beside Bi, Au, Sn and Te. In our tests it moved some heavy elements' by next to nothing, and Bi's in Bi₂Se₃ by over half.", "The remaining notes are on the crystal's structure and ground state.", "The ground state's two gaps alone don't show whether spin–orbit coupling has inverted the bands.", "Without spin–orbit coupling, the gap in r²SCAN+rVV10 of a compound of Pb, Bi or Po can be far wider than the real one, as it is in PbTe and Bi₂Te₃.", "With spin–orbit coupling a gap in r²SCAN+rVV10 is usually too narrow, unless the bands are inverted, so it needn't be nearer the real one than the gap without."], "caution": "Some of these results are doubtful; see the notes after them.", "values": {"sites": {"Bi": {"Vzz_1e21_V_per_m2": 3.01, "asymmetry": 0.52, "Vzz_axis": "along c (towards a neighbouring Te)", "isotope": "209Bi", "quadrupole_coupling_size_MHz": 30.7, "highest_NQR_line_MHz": 5.01}, "Au": {"Vzz_1e21_V_per_m2": -9.29, "asymmetry": 0.69, "isotope": "197Au", "quadrupole_coupling_size_MHz": 123, "highest_NQR_line_MHz": 66.1}, "Sn": {"Vzz_1e21_V_per_m2": 6.25, "asymmetry": 0.63}, "Te1": {"Vzz_1e21_V_per_m2": 8.81, "asymmetry": 0.11}, "Te2": {"Vzz_1e21_V_per_m2": 19.2, "asymmetry": 0.87}, "Te3": {"Vzz_1e21_V_per_m2": -4.15, "asymmetry": 0.98}}}, "structure": {"cell": {"a": 8.529, "b": 4.341, "c": 10.148, "beta": 100.59}, "sites": [["Bi", "2e", 0.1686, 0.25, 0.1405], ["Au", "2e", 0.5712, 0.25, 0.5833], ["Sn", "2e", 0.6773, 0.25, 0.3076], ["Te", "2e", 0.0889, 0.25, 0.8383], ["Te", "2e", 0.2207, 0.25, 0.4687], ["Te", "2e", 0.5674, 0.25, 0.8553]], "relaxed_in": "r²SCAN+rVV10", "starting_structure": "a calculated one from the Alexandria database"}, "ground_state": {"method": "r²SCAN+rVV10", "program": "dft", "energy_above_hull_meV_per_atom": 89, "magnetic_order": "none"}, "notes_on_the_results": {"notes": ["The gradients are for atoms at rest. Vzz is the tensor's principal value of largest size. A coupling is the size of eQVzz/h, for the isotope's tabulated quadrupole moment Q (Stone, IAEA, INDC(NDS)-0833, 2021, and for Bi arXiv:2503.19488). A site's number counts its element's sites in the structure's order.", "By Löwdin's projections in the DFT code, Bi's p orbital along the axis of Vzz holds 0.86 electrons, and the two across it 0.87 each on average. These counts move charge from anions to cations, so they compare only between sites with like neighbours, and to about 0.03 electron. In our tests an imbalance of under 0.2 electron followed the gradient poorly.", "The gradient at Au is less sure than the known error says. Those of linear gold(I) were 11 to 38% too small, and those of square-planar gold(III) up to 1.9 mm/s off, most of all where the measured one is near zero.", "Where the asymmetry is near 1, Vzz's sign and axis say little.", "The remaining notes are on the crystal's structure and ground state.", "Started from a learned potential's guess instead, DFT relaxes the crystal into another form, with space group P2_1/m and 31.38 Å³ per atom, which is 18 meV per atom lower, and which the energy above the hull doesn't count."]}, "run_times": {"this_property": ["r²SCAN+rVV10 single point with electric field gradients (12 atoms, 100 k-points): 18 s on 4 vCPUs (Intel Xeon).", "r²SCAN+rVV10 single point (12 atoms, 100 k-points): 17 s on 16 vCPUs (AMD EPYC).", "Together these used 5.7 vCPU-minutes."]}}